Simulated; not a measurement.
{"formula": "Mn2Pd8Zn", "space_group": "C2/m", "property": "altermagnetism and spin splitting", "method": {"name": "r²SCAN", "program": "dft", "known_error": "Its classing of a given order agreed with a second analysis for all 137 antiferromagnets in our tests, so it is as sure as the calculated order and structure."}, "notes": ["In the calculated order, spins are opposed in all of the Mn–Mn pairs at 2.89 Å and in none at 3.98 Å. The real crystal's pattern can be another.", "The remaining notes are on the crystal's structure and ground state.", "r²SCAN can give a metal moments that are too large, or that the real one lacks, and can choose the wrong order."], "structure": {"cell": {"a": 13.848, "b": 3.977, "c": 6.117, "beta": 105.58}, "sites": [["Mn", "4i", 0.2757, 0, 0.3537], ["Pd", "4i", 0.0951, 0, 0.4556], ["Pd", "4i", 0.1784, 0, 0.9139], ["Pd", "4i", 0.3581, 0, 0.8081], ["Pd", "4i", 0.4569, 0, 0.2686], ["Zn", "2a", 0, 0, 0]], "relaxed_in": "r²SCAN", "starting_structure": "a calculated one from the Alexandria database"}, "values": {"is_altermagnet": false, "largest_spin_moment_within_a_sphere_μB": 4.13}, "ground_state": {"method": "r²SCAN", "program": "dft", "energy_above_hull_meV_per_atom": 24, "magnetic_order": "antiferromagnetic"}, "notes_on_the_results": {"notes": ["It isn't an altermagnet, since an inversion takes one spin's atoms to the other's, which makes the two spins' bands the same at every k-point. None of the orders that were searched is one."]}}